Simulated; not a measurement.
{"formula": "Tl2RuOF5", "space_group": "I4mm", "property": "refractive index and optical absorption", "method": {"name": "r²SCAN by independent particles, moved to HSE06's gap, without excitons, local fields, phonons or spin–orbit coupling", "program": "dft", "known_error": "We have no test on magnets, and in our tests on 54 other crystals with direct gaps over 1.2 eV, it missed the refractive index measured below the gap by 3% on average."}, "notes": ["Spin–orbit coupling, which is left out, may change the gap and this spectrum.", "The onsets share the error of HSE06's gap. In our one test on a magnet of a 4d or 5d metal HSE06's gap was about 2 eV wider than the measured one, and in 44 magnetic insulators of 3d metals it missed by 0.7 eV on average.", "The remaining notes are on the crystal's structure and ground state.", "The magnetic orders were compared without spin–orbit coupling, which is strong on Ru, and can change which is lowest.", "r²SCAN can choose the wrong magnetic order, or give one to a crystal that really has none."], "caution": "Some of these results are doubtful; see the notes after them.", "values": {"refractive_index_at_long_wavelengths": 1.89, "electronic_permittivity": 3.57, "refractive_index_at_589_nm": 1.96, "refractive_index_at_589_nm_by_polarisation": {"across c": 1.92, "along c": 2.03}, "birefringence_at_long_wavelengths": 0.102, "birefringence_at_589_nm": 0.117, "abbe_number": null, "onset_of_direct_absorption_at_1_per_μm_eV": 2.75, "onset_above_band_gap_eV": 0.14, "onset_of_direct_absorption_at_10_per_μm_eV": 3.42, "direct_absorption_at_589_nm_per_μm": 0, "efficiency_of_an_ideal_solar_cell_0.5_μm_thick_by_direct_absorption_percent": 3.2}, "structure": {"cell": {"a": 5.86, "c": 9.12}, "sites": [["Tl", "4b", 0, 0.5, 0], ["Ru", "2a", 0, 0, 0.2453], ["O", "2a", 0, 0, 0.051], ["F", "2a", 0, 0, 0.4662], ["F", "8c", 0.2303, 0.2303, 0.256]], "relaxed_in": "r²SCAN", "starting_structure": "a calculated one from the Alexandria database"}, "ground_state": {"method": "r²SCAN", "program": "dft", "energy_above_hull_meV_per_atom": 29, "magnetic_order": "antiferromagnetic"}, "notes_on_the_results": {"notes": ["Every transition is moved up by 1.45 eV, which makes the least direct gap 2.67 eV, as in HSE06. The band gap in HSE06 is 2.61 eV, and without phonons nothing is absorbed between the two.", "The transition across r²SCAN's least direct gap is forbidden or nearly so: its Kane energy 2|p|²/m is under 0.01 eV. No transition at that point up to 3.0 eV higher has a mean Kane energy of 1 eV.", "Some polarisation reaches 1 per μm at 2.74 eV, but from 2.86 to 3.37 eV none does, and only at 3.43 eV do they all. By axis, it is first reached at 2.76 eV across c and 2.74 eV along c. In between, the strongest absorption falls back to 0.00 per μm, at 3.10 eV.", "Up to 10 eV, the mean ε₂, smoothed by 0.1 eV, has peaks of 2.4 at 3.5 eV, 2.8 at 4.8 eV, 1.8 at 6.4 eV and 7.5 at 9.0 eV.", "The mean index rises by 0.0687 from 656 to 486 nm, for an Abbe number of 14.0, which doesn't count, since the crystal absorbs at or near those wavelengths.", "Sunlight (AM1.5G) offers 4.9 mA/cm² above the band gap of 2.61 eV, of which a film 500 nm thick on a mirror, with no reflection at its front, absorbs 1.5 by direct transitions. With only the radiative loss of a perfect absorber with that gap, a film's efficiency would be 3.2%. That is as uncertain as the absorption near the edge.", "The shift exceeds the gap that it corrects, so the strength of the absorption near the edge is uncertain. Where that absorption is strong, the index is uncertain too, even at long wavelengths. In a magnet one shift for all transitions is crude, and those within an ion's own shell, which colour many such crystals, are missing. With Tl, spin–orbit coupling could lower the edge by anything from almost nothing to about 1.2 eV, and no value from this spectrum is corrected for that. If p, d or f levels of Tl form a band edge, spin–orbit coupling mixes them, which can brighten a weak or forbidden transition, though not one that parity forbids, and can shrink the spread between polarisations.", "The order of its spins splits polarisations that the given structure makes alike, so the spread of the onsets is unsure, and the birefringence may owe something to that order.", "A weaker band lies below the main absorption, and the onset at 1 per μm may be either's.", "The remaining notes are on the crystal's structure and ground state.", "Without a U, the gap in r²SCAN of a compound with moments on an open d shell can be several times too narrow."]}, "run_times": {"this_property": ["HSE06 single point with band energies (18 atoms, 32 k-points, bands at 1 k-point, spin-polarised): 1.8 min on 16 vCPUs (Intel Xeon).", "r²SCAN single point with independent-particle optics (18 atoms, 128 k-points, 64-point k-mesh for the optics, 156 bands, k·p interpolation between the k-points, spin-polarised): 61 s on 16 vCPUs (Intel Xeon).", "r²SCAN single point with independent-particle optics (18 atoms, 128 k-points, 1 k-point for the optics, 35 empty bands, spin-polarised): 45 s on 16 vCPUs (Intel Xeon).", "Together these used 57 vCPU-minutes."]}}